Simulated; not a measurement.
{"formula": "SrCaMgP2", "space_group": "Cmc2_1", "property": "infrared spectrum", "method": {"name": "r²SCAN+rVV10, from the harmonic vibrations at Γ and the Born charges, with the response to a field in r²SCAN", "program": "dft", "known_error": "In our tests of r²SCAN on 200 measured infrared and Raman lines of 41 crystals, half of the frequencies were within 1.6% and nine in ten within 7%, soft ones worst, but no intensity was compared with a measurement."}, "notes": ["By symmetry, the optical modes are 5A2, seen in Raman spectra alone; and 9A1 + 4B1 + 9B2, seen in both Raman and infrared spectra.", "Only a few kinds of bond are examined in naming a mode's motion, so it may also stretch others.", "The lines are at their harmonic, transverse frequencies. Stability away from Γ wasn't calculated. Intensities are areas, averaged over directions and for a mole of the formula as it's written. A relative one has the largest as 100, and is null where symmetry forbids the line. Brackets give the direction of the field that is absorbed. Only the main shares of the kinetic energy are given.", "The remaining notes are on the crystal's structure and ground state.", "The gap in r²SCAN+rVV10 is typically 20 to 30% too narrow, by our tests."], "values": {"infrared_active_lines": 22, "strongest_line_cm-1": 234, "its_intensity_km_per_mol": 551, "total_intensity_km_per_mol": 2641, "highest_polar_longitudinal_frequency_cm-1": 394, "lines": [{"frequency_cm-1": 91, "symmetry": "A1 (∥ c)", "relative_intensity": 9, "raman_active": true, "kinetic_energy": "Sr 64%, P 16%"}, {"frequency_cm-1": 93, "symmetry": "A2", "relative_intensity": null, "raman_active": true, "kinetic_energy": "Sr 97%"}, {"frequency_cm-1": 104, "symmetry": "B2 (∥ b)", "relative_intensity": 0, "raman_active": true, "kinetic_energy": "Sr 93%"}, {"frequency_cm-1": 107, "symmetry": "B1 (∥ a)", "relative_intensity": 4, "raman_active": true, "kinetic_energy": "Sr 54%, Ca 29%"}, {"frequency_cm-1": 115, "symmetry": "A1 (∥ c)", "relative_intensity": 0, "raman_active": true, "kinetic_energy": "Sr 66%, Ca 15%"}, {"frequency_cm-1": 146, "symmetry": "A1 (∥ c)", "relative_intensity": 1, "raman_active": true, "kinetic_energy": "Ca 65%, P 26%"}, {"frequency_cm-1": 150, "symmetry": "B2 (∥ b)", "relative_intensity": 3, "raman_active": true, "kinetic_energy": "P 62%, Mg 20%"}, {"frequency_cm-1": 166, "symmetry": "B2 (∥ b)", "relative_intensity": 45, "raman_active": true, "kinetic_energy": "Sr 54%, P 33%"}, {"frequency_cm-1": 169, "symmetry": "A2", "relative_intensity": null, "raman_active": true, "kinetic_energy": "Ca 84%"}, {"frequency_cm-1": 179, "symmetry": "A2", "relative_intensity": null, "raman_active": true, "kinetic_energy": "P 51%, Mg 31%, Ca 16%"}, {"frequency_cm-1": 185, "symmetry": "A1 (∥ c)", "relative_intensity": 35, "raman_active": true, "kinetic_energy": "P 58%, Sr 15%"}, {"frequency_cm-1": 195, "symmetry": "B2 (∥ b)", "relative_intensity": 5, "raman_active": true, "kinetic_energy": "Ca 50%, Mg 37%"}, {"frequency_cm-1": 202, "symmetry": "B1 (∥ a)", "relative_intensity": 6, "raman_active": true, "kinetic_energy": "P 58%, Mg 24%"}, {"frequency_cm-1": 207, "symmetry": "A2", "relative_intensity": null, "raman_active": true, "kinetic_energy": "P 98%"}, {"frequency_cm-1": 208, "symmetry": "A1 (∥ c)", "relative_intensity": 10, "raman_active": true, "kinetic_energy": "Mg 45%, Ca 39%, P 15%"}, {"frequency_cm-1": 213, "symmetry": "A1 (∥ c)", "relative_intensity": 1, "raman_active": true, "kinetic_energy": "P 62%, Ca 19%"}, {"frequency_cm-1": 234, "symmetry": "B1 (∥ a)", "relative_intensity": 100, "raman_active": true, "kinetic_energy": "P 63%, Ca 36%"}, {"frequency_cm-1": 243, "symmetry": "B2 (∥ b)", "relative_intensity": 25, "raman_active": true, "kinetic_energy": "P 74%"}, {"frequency_cm-1": 249, "symmetry": "A1 (∥ c)", "relative_intensity": 48, "raman_active": true, "kinetic_energy": "P 73%, Mg 22%"}, {"frequency_cm-1": 250, "symmetry": "B2 (∥ b)", "relative_intensity": 18, "raman_active": true, "kinetic_energy": "Ca 50%, P 48%"}, {"frequency_cm-1": 266, "symmetry": "A1 (∥ c)", "relative_intensity": 40, "raman_active": true, "kinetic_energy": "P 72%, Mg 24%", "motion": "stretches Mg–P"}, {"frequency_cm-1": 280, "symmetry": "B2 (∥ b)", "relative_intensity": 6, "raman_active": true, "kinetic_energy": "P 88%"}, {"frequency_cm-1": 294, "symmetry": "B2 (∥ b)", "relative_intensity": 0, "raman_active": true, "kinetic_energy": "Mg 36%, Ca 36%, P 26%", "motion": "stretches Mg–P"}, {"frequency_cm-1": 313, "symmetry": "B2 (∥ b)", "relative_intensity": 51, "raman_active": true, "kinetic_energy": "Mg 63%, P 30%", "motion": "stretches Mg–P"}, {"frequency_cm-1": 334, "symmetry": "A1 (∥ c)", "relative_intensity": 6, "raman_active": true, "kinetic_energy": "Mg 54%, P 36%", "motion": "stretches Mg–P"}, {"frequency_cm-1": 352, "symmetry": "B1 (∥ a)", "relative_intensity": 65, "raman_active": true, "kinetic_energy": "Mg 61%, P 38%", "motion": "stretches Mg–P"}, {"frequency_cm-1": 352, "symmetry": "A2", "relative_intensity": null, "raman_active": true, "kinetic_energy": "Mg 60%, P 40%", "motion": "stretches Mg–P"}]}, "structure": {"cell": {"a": 4.263, "b": 16.576, "c": 6.967}, "sites": [["Sr", "4a", 0, 0.2002, 0], ["Ca", "4a", 0, 0.0303, 0.3127], ["Mg", "4a", 0, 0.4048, 0.1521], ["P", "4a", 0, 0.1683, 0.5574], ["P", "4a", 0, 0.4431, 0.5201]], "relaxed_in": "r²SCAN+rVV10", "starting_structure": "a calculated one from the Open Quantum Materials Database"}, "ground_state": {"method": "r²SCAN+rVV10", "program": "dft", "energy_above_hull_meV_per_atom": 0, "magnetic_order": "none"}, "notes_on_the_results": {"notes": ["The Born charges, as means over directions and each element's atoms, are 2.42 for Sr, 2.06 for Ca, 1.65 for Mg and −3.07 for P. A line's dipole needn't follow from the mean Born charges, since their principal values run from 2.00 to 3.00 for Sr and from 1.60 to 2.34 for Ca."]}, "run_times": {"this_property": ["r²SCAN+rVV10 finite-difference Γ-point phonons with their ground state (10 atoms, 60 k-points): 51 s on 16 vCPUs (AMD EPYC).", "r²SCAN DFPT permittivity and Born charges with their ground state (10 atoms, 60 k-points, 270-point k-mesh for the density and further k-points of its own for the field's response): 49 s on 16 vCPUs (AMD EPYC).", "Together these used 27 vCPU-minutes."]}}